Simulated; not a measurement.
{"material": "amorphous La₆₇Mg₂₃Hf₁₀ oxide", "nominal_atomic_percent": {"Hf": 4.11, "La": 27.52, "Mg": 9.45, "O": 58.93}, "how_its_cells_were_made": "The learned potential PET-MAD-S 1.6 cooled 6 melts of about 102 atoms (starting temperature 3300 to 3800 K) at 72 to 83 K/ps, with its pressure corrected to DFT's, to 45% of their starting temperature, and then to 300 K in a few ps. VASP, in r²SCAN+rVV10 without spin, then relaxed each glass's atoms and volume at 0 K. Springs kept the hot anions from pairing. So fast a quench leaves more disorder than a real glass has, and the composition may really crystallise or unmix.", "cell": "Number 6 of 6. One cell's values scatter about the glass's.", "atoms_in_the_cell": {"Hf": 4, "La": 28, "Mg": 10, "O": 60}, "structure": {"method": "A learned potential's quench, last relaxed in r²SCAN+rVV10 by our DFT code.", "cubic_cell_side_angstrom": 11.606, "positions_angstrom": {"Hf": [[1.2, 10.32, 1.41], [4.39, 7.5, 2.0], [7.97, 2.52, 1.31], [8.95, 0.12, 6.56]], "La": [[6.96, 6.85, 10.94], [9.75, 10.77, 3.19], [10.65, 1.2, 10.74], [10.21, 5.19, 4.68], [8.99, 3.29, 8.09], [11.41, 2.15, 2.71], [6.12, 1.04, 9.64], [3.14, 0.27, 7.56], [0.27, 10.1, 8.94], [5.93, 9.92, 6.43], [2.0, 2.78, 10.43], [5.12, 4.03, 1.15], [8.21, 9.72, 9.32], [3.4, 7.57, 7.58], [2.07, 4.73, 2.35], [0.2, 1.83, 7.31], [6.6, 1.58, 4.52], [3.5, 10.36, 3.8], [0.3, 5.64, 8.24], [4.54, 3.83, 7.92], [7.57, 6.5, 7.21], [11.13, 8.51, 5.96], [3.96, 9.67, 10.73], [7.66, 7.88, 3.54], [5.27, 5.09, 4.62], [6.37, 10.75, 1.52], [1.32, 7.4, 11.54], [10.22, 4.94, 0.27]], "Mg": [[3.76, 5.82, 10.44], [0.88, 11.52, 4.87], [10.99, 7.45, 2.7], [9.7, 9.17, 0.38], [3.39, 1.44, 2.2], [7.84, 5.04, 2.62], [3.53, 2.12, 4.93], [1.51, 4.14, 5.71], [7.18, 3.91, 10.39], [2.23, 7.08, 4.79]], "O": [[2.61, 4.73, 9.3], [3.84, 3.46, 3.43], [6.74, 8.03, 8.72], [7.67, 4.68, 0.6], [0.33, 6.89, 4.37], [9.82, 8.7, 4.07], [3.45, 6.01, 0.75], [5.23, 5.83, 6.94], [11.34, 8.81, 1.31], [9.49, 3.46, 2.38], [2.94, 11.34, 1.28], [1.13, 0.76, 9.3], [5.19, 3.02, 5.78], [5.36, 8.32, 0.39], [0.18, 3.03, 0.63], [8.32, 9.54, 1.8], [6.37, 10.69, 10.79], [8.15, 0.77, 2.21], [6.04, 6.21, 2.39], [7.23, 11.34, 7.77], [2.41, 2.58, 6.55], [0.94, 8.04, 7.97], [5.07, 0.56, 2.93], [6.75, 3.32, 2.79], [4.18, 10.0, 8.35], [10.09, 10.5, 10.53], [2.24, 5.82, 6.36], [10.59, 0.41, 5.16], [0.33, 6.02, 1.53], [1.49, 9.77, 10.98], [11.44, 6.17, 10.37], [0.63, 3.86, 3.98], [11.26, 3.99, 6.54], [3.07, 2.91, 0.87], [8.42, 2.04, 6.14], [8.3, 5.19, 9.29], [7.74, 5.45, 4.71], [6.75, 2.98, 8.67], [3.47, 6.35, 3.51], [10.01, 6.55, 6.66], [2.73, 8.67, 1.73], [5.43, 4.91, 10.42], [9.31, 6.36, 2.52], [4.49, 0.13, 5.65], [3.97, 1.78, 9.21], [9.81, 0.98, 8.31], [11.36, 3.24, 9.25], [3.21, 8.67, 5.52], [3.31, 7.62, 9.94], [1.11, 11.08, 6.75], [5.36, 9.04, 3.07], [11.34, 0.15, 1.38], [7.77, 11.04, 5.01], [0.96, 10.19, 3.48], [6.29, 2.22, 0.13], [2.14, 1.09, 3.86], [9.76, 9.91, 7.4], [8.84, 2.57, 11.0], [6.93, 8.11, 5.7], [8.82, 7.96, 10.82]]}}, "density": {"method": "The volume that VASP's r²SCAN+rVV10 gave after the learned potential's quench.", "known_error": "It was 4% from the measured density (root mean square) in 45 oxide glasses and dense films.", "g_per_cm3": 6.17}, "thermal_conductivity": {"method": "Calculated by the harmonic theory of Allen and Feldman, in r²SCAN+rVV10 without spin, by our plane-wave PAW DFT code. That relaxed the cell's atoms again at its volume, to 0.003 eV/Å, and found its force constants by perturbation theory, at 500 eV and Γ. They were interpolated to 4×4×4 wavevectors, with the long-ranged forces of the Born charges. A mode's diffusivity sums its couplings to the others by the heat flux, and we gave that sum's delta function a Gaussian's standard deviation of 0.88 meV, which is four spacings of the lower half of the modes. The modes have Bose–Einstein statistics, and the structure is frozen at every temperature. Anharmonicity, the long free paths of sound waves, any electrons' heat and a film's interfaces are left out.", "known_error": "It usually reads low, and it failed its check on films. For about 55 bulk oxide glasses at room temperature, it gave a median 0.8 of the measured value, and 0.65 to 1.1 for eight in ten. About a quarter of those were measured as diffusivities, which we multiplied by our own heat capacities. For 19 oxide and nitride films the median was 0.8 too, but that range was 0.5 to 1.6, and it predicted the changes between one laboratory's films no better than assuming none. In–Zn and In–Ga–Zn oxides read 0.45 to 0.75, and no oxide of Hf or Zr could be checked. Other temperatures are nearly unchecked, and the cold values can be much lower still, as Si₃N₄'s was at 100 K.", "at_300_k_w_per_m_k": 0.763, "along_x_y_and_z_at_300_k_w_per_m_k": [0.761, 0.785, 0.742], "by_temperature_w_per_m_k": {"100 K": 0.413, "150 K": 0.558, "200 K": 0.656, "250 K": 0.72, "300 K": 0.763, "400 K": 0.812, "500 K": 0.839, "600 K": 0.854}}, "dielectric_response": {"method": "Perturbation theory in r²SCAN+rVV10 by our DFT code, on a shifted 2×2×2 mesh, with the ions' part from the harmonic modes at Γ. One soft mode can dominate that part in a cell.", "known_error": "These weren't themselves checked against measurements. In 356 oxide cells both constants were a median 2% above those of a method in VASP, whose static constant erred by about 25% against measured oxides. That one was 1.6 to 1.8 times too high for five of nine films with much La or Zr, and only 0.4 to 0.6 of the four highest measured constants, those of Nb₂O₅, SrTa₂O₆, LaLuO₃ and a bismuth borate.", "electronic_dielectric_constant": 4.15, "static_dielectric_constant": 25.2, "mean_born_charges_e": {"Hf": 4.82, "La": 4.06, "Mg": 1.99, "O": -2.55}}, "run_times": ["r²SCAN+rVV10 relaxation, perturbation theory with a field and Allen–Feldman sums in our DFT code (102 atoms): 513 s on 16 vCPUs (AMD EPYC)."]}